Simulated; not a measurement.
{"formula": "Li4(O2)9", "space_group": "P2_1/c", "property": "electric field gradients and quadrupole couplings", "method": {"name": "r²SCAN", "program": "dft", "known_error": "In our tests on 74 crystals, none a known magnet or with a U, 83 quadrupole couplings lay typically 10% from the measured ones, but small ones can be far off, and in four salts with nearly degenerate d orbitals Fe's Mössbauer splittings were mostly 1.6 to 3 times too large."}, "notes": ["The gradients are for atoms at rest. Vzz is the tensor's principal value of largest size. A coupling is the size of eQVzz/h, for the isotope's tabulated quadrupole moment Q (Stone, IAEA, INDC(NDS)-0833, 2021). A site's number counts its element's sites in the structure's order.", "The gradients are those of the magnetic state, whose order, uneven filling of the orbitals or slight distortion can give a site a gradient or an asymmetry that the structure's symmetry forbids. Where it makes a site's atoms differ, the largest is given. An NQR line leaves out the hyperfine field of that order, which would split it.", "The remaining notes are on the crystal's structure and ground state.", "Where the moments lie on non-metals, the gap in r²SCAN can be far narrower than a hybrid functional's.", "r²SCAN can choose the wrong magnetic order, or give one to a crystal that really has none."], "caution": "Some of these results are doubtful; see the notes after them.", "values": {"sites": {"Li1": {"Vzz_1e21_V_per_m2": 0.25, "asymmetry": 0.35, "Vzz_axis": "at 89° to its shortest bond (to O)", "isotope": "7Li", "quadrupole_coupling_size_MHz": 0.246, "highest_NQR_line_MHz": 0.126}, "Li2": {"Vzz_1e21_V_per_m2": 0.27, "asymmetry": 0.42, "Vzz_axis": "at 82° to its shortest bond (to O)", "isotope": "7Li", "quadrupole_coupling_size_MHz": 0.259, "highest_NQR_line_MHz": 0.133}, "O1": {"Vzz_1e21_V_per_m2": 16.2, "asymmetry": 0.29, "isotope": "17O", "quadrupole_coupling_size_MHz": 10.0, "highest_NQR_line_MHz": 2.96}, "O2": {"Vzz_1e21_V_per_m2": 16.0, "asymmetry": 0.23, "isotope": "17O", "quadrupole_coupling_size_MHz": 9.93, "highest_NQR_line_MHz": 2.95}, "O3": {"Vzz_1e21_V_per_m2": 16.5, "asymmetry": 0.28, "isotope": "17O", "quadrupole_coupling_size_MHz": 10.2, "highest_NQR_line_MHz": 3.02}, "O4": {"Vzz_1e21_V_per_m2": -24.4, "asymmetry": 0.88, "isotope": "17O", "quadrupole_coupling_size_MHz": 15.1, "highest_NQR_line_MHz": 4.07}, "O5": {"Vzz_1e21_V_per_m2": -23.7, "asymmetry": 0.94, "isotope": "17O", "quadrupole_coupling_size_MHz": 14.7, "highest_NQR_line_MHz": 3.92}, "O6": {"Vzz_1e21_V_per_m2": 20.9, "asymmetry": 0.81, "isotope": "17O", "quadrupole_coupling_size_MHz": 13.0, "highest_NQR_line_MHz": 3.54}, "O7": {"Vzz_1e21_V_per_m2": 14.7, "asymmetry": 0.01, "isotope": "17O", "quadrupole_coupling_size_MHz": 9.1, "highest_NQR_line_MHz": 2.73}, "O8": {"Vzz_1e21_V_per_m2": 14.7, "asymmetry": 0.04, "isotope": "17O", "quadrupole_coupling_size_MHz": 9.11, "highest_NQR_line_MHz": 2.73}, "O9": {"Vzz_1e21_V_per_m2": 20.7, "asymmetry": 0.93, "isotope": "17O", "quadrupole_coupling_size_MHz": 12.8, "highest_NQR_line_MHz": 3.43}}}, "structure": {"cell": {"a": 4.718, "b": 12.468, "c": 11.308, "beta": 110.67}, "sites": [["Li", "4e", 0.0414, 0.1179, 0.1938], ["Li", "4e", 0.2861, 0.5498, 0.0978], ["O", "4e", -0.0723, 0.2148, 0.4844], ["O", "4e", 0.1924, 0.767, 0.9542], ["O", "4e", 0.051, 0.4984, 0.4571], ["O", "4e", 0.1318, 0.0035, 0.4191], ["O", "4e", 0.2751, 0.4557, 0.8487], ["O", "4e", 0.335, 0.6207, 0.2688], ["O", "4e", 0.2349, 0.1839, 0.8022], ["O", "4e", 0.4156, 0.1309, 0.7739], ["O", "4e", 0.4091, 0.1483, 0.148]], "relaxed_in": "r²SCAN", "starting_structure": "a guess, made by putting other elements into another crystal's structure, and relaxing or resizing it with learned potentials"}, "ground_state": {"method": "r²SCAN", "program": "dft", "energy_above_hull_meV_per_atom": 93, "magnetic_order": "ferromagnetic", "kind_of_order_is_decided_in_this_method": false}, "notes_on_the_results": {"notes": ["Where the asymmetry is near 1, Vzz's sign and axis say little.", "The remaining notes are on the crystal's structure and ground state.", "The crystal's relaxation moved far from the starting structure.", "The magnetic order is undecided, since the lowest states are too close to rank with confidence.", "The gap depends on the order: in r²SCAN and on the same k-points, another state, with opposed spins and no net moment, has a gap that is 0.20 eV wider."]}, "run_times": {"this_property": ["r²SCAN single point with electric field gradients (44 atoms, 90 k-points, spin-polarised): 91 s on 16 vCPUs (AMD EPYC)."]}}